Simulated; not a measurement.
{"film": "amorphous GeSe₂", "guest": "V", "method": "Plane-wave PAW DFT in our DFT code, at Γ, in fixed periodic cells with one added atom of the guest. Many starts were proposed by a learned potential, and r²SCAN found every structure here, with a cutoff of 330 eV, coarse grids and a held total spin. Energies are single points at those structures, with a free spin and the program's search for lower electronic states, in r²SCAN, r²SCAN+rVV10 and PBEsol at 570 eV, and in HSE06 and DD-PBE0 at 510 eV. (The cutoffs are smooth, and the program's warnings quote their upper ends, 10% higher.) Another method may prefer another site, spin or path than r²SCAN's. DD-PBE0 is PBE0 with 1/ε∞ of exact exchange, here 0.18. A full shell with a wide gap was tested for a magnetic state only in r²SCAN. There is no spin–orbit coupling, and no thermal or zero-point term. A cell's highest filled and lowest empty Kohn–Sham levels are given where they lie at the guest, shifted for its images, which can put them outside the gap.", "cells": "The film is modelled by 6 periodic cells, with no surface, which were chosen from 10 for a low energy and a wide gap. First a learned NEP potential quenched them from the melt at a median rate of about 0.5 K/ps under 0.3 GPa, and the learned PET-MAD-S 1.6 annealed those. r²SCAN, in an earlier build of our DFT code, then aged each by keeping whichever of over 100 local disturbances lowered it, and r²SCAN+rVV10 relaxed it to zero stress. This record uses 3 of them. ", "check_against_measurements": "We found no measured energy of solution or charge level to check these against. In As₂Se₃, cells with Cu, Ag or Au are stablest at −1 at mid-gap, while tracers of all three drift as about +1 in the real glass. In HSE06, +1 lies under 0.1 eV higher (4% of the gap or less). The guest's Bader charge is nearly the same at both, so the glass holds the two further electrons. Ten ions' bonds in silica, two silicate glasses and As₂Se₃ were a mean of 3.7% from those in X-ray absorption, and mostly too long, which missed our mark of 3%. The measured ions have compensating charges nearby, which these lack, and six are in a glass of another composition.", "known_errors": "Cells scatter by a median 0.14 eV, and in 10 trials another seed's first search moved the stablest energy by a mean of 0.15 eV (each about 6% of a typical one), and at worst by 0.65 eV. In cells four times as large, 9 energies at charge +1 moved by a mean of 0.02 eV (about 1%), 16 at +2 by 0.10 eV (2%), and 10 at higher charges by 0.25 eV (5%), and at worst by 0.53 eV. About a tenth of charged sites have a potential that is centred away from the guest, and can be further off. VASP's r²SCAN, at the same structures, differed from 21 energies of solution by a mean of 0.04 eV (1.5%). A search twice as hard found a site over 0.1 eV lower for 16 of 81 charges, and ended that much higher for 3. Real films have rarer and deeper sites, and other defects, than a few small cells do, and their density may differ.", "film_alone": {"atoms_in_a_cell": {"Ge": 34, "Se": 68}, "density_g_per_cm3": 4.15, "r²SCAN_permittivity_at_Γ_as_a_median_of_three_cells": {"static": 7.86, "optical": 5.7}, "flaws_summed_over_these_cells": {"Ge with 2 bonds": 5, "Ge with 3 bonds": 3, "Se with 3 bonds": 4, "Se with 1 bonds": 1}}, "definitions": "An energy of solution is that of moving one atom from its own crystal (bcc V, relaxed in each semilocal method on a dense mesh), or from the vacuum, to the lowest site found in a cell. Any electrons go to or from the middle of that method's gap. A real contact sets another Fermi level, and each eV higher adds the charge × 1 eV, so a negative energy needn't mean that the metal dissolves. A charge is the whole cell's, and needn't be the guest's oxidation state. Its images are corrected by Kumagai and Oba's scheme. Charges from 0 to +5 were tried. A learned potential relaxed over 100 starts in a cell, in its voids and its bonds, and at each charge r²SCAN relaxed the lowest few and some others. In cell 1 r²SCAN also started from low sites found there for Pd. The guest replaces no atom, so a slow reaction with the film could end lower. A charge has values only if r²SCAN leaves no loose electron, hole or spin in the film in at least half of the cells, though the film's own bonds may take up or give a pair of electrons. A level under 0 or over the gap lies in a band. Two of the film's atoms count as bonded up to 0.33 Å over their covalent radii's sum, unless both are Si, Ge, B or P and they share two or more N, O or C neighbours. A bond is listed as broken or made only if their distance also changes by over 0.5 Å, and a metal's contacts with metals, Si or Ge aren't listed.", "stablest_charge_at_mid-gap": {"r²SCAN": "0", "r²SCAN+rVV10": "0", "PBEsol": "+1", "HSE06": "0", "DD-PBE0": "0"}, "its_mean_energy_of_solution_eV": {"from_its_crystal": {"r²SCAN": -1.5, "r²SCAN+rVV10": -1.52, "PBEsol": -0.88}, "from_the_free_atom": {"r²SCAN": -6.15, "r²SCAN+rVV10": -6.44, "PBEsol": -6.85, "HSE06": -5.59, "DD-PBE0": -5.71}}, "references'_moments_μB": {"the_free_atom": 5.0}, "methods_agree_on": {"the_stablest_charge": false, "the_sign_from_its_crystal": true, "the_sign_from_the_free_atom": true}, "by_charge": {"0": {"mean_from_its_crystal_eV": {"r²SCAN": -1.5, "r²SCAN+rVV10": -1.52, "PBEsol": -0.78}, "mean_from_the_free_atom_eV": {"r²SCAN": -6.15, "r²SCAN+rVV10": -6.44, "PBEsol": -6.76, "HSE06": -5.59, "DD-PBE0": -5.71}, "r²SCAN_lowest_sites": {"cell 1": {"from_its_crystal_eV": -1.52, "film's_bonds_changed": {"broken": {"Ge–Se": 2}}, "neighbours_Å": "Se 2.59, Se 2.59, Se 2.65, Se 2.67, Se 2.68, Se 2.69, Ge 3.20", "guest's_Bader_charge_e": 1.24, "cell's_moment_μB": 3.0, "guest's_Hirshfeld_moment_μB": 2.51, "highest_filled_level": {"share_on_the_guest": 0.57}, "atoms_within_3.6_Å_of_the_guest_xyz": "Se -1.66 1.74 0.95; Se 1.63 -1.75 -1.00; Se 0.73 1.87 -1.73; Se 2.12 0.85 1.39; Se -2.13 -0.74 -1.46; Se -0.55 -1.83 1.89; Ge -0.74 0.38 -3.09; Ge 1.39 -0.86 2.93; Ge 0.49 -3.31 0.25; Ge -0.50 3.34 -0.32"}, "cell 2": {"from_its_crystal_eV": -1.24, "film's_bonds_changed": {"broken": {"Se–Se": 1}, "made": {"Ge–Se": 1}}, "neighbours_Å": "Ge 2.53, Se 2.55, Se 2.59, Se 2.61, Se 2.64, Se 2.67", "guest's_Bader_charge_e": 1.18, "cell's_moment_μB": 3.0, "guest's_Hirshfeld_moment_μB": 2.5, "highest_filled_level": {"share_on_the_guest": 0.66}, "atoms_within_3.6_Å_of_the_guest_xyz": "Ge 1.57 1.46 1.34; Se -1.20 -1.76 -1.40; Se -0.81 1.69 -1.78; Se 2.30 -0.62 -1.06; Se 0.89 -1.02 2.27; Se -2.29 0.25 1.34; Ge 2.32 -2.16 0.81; Ge -2.82 1.78 -0.44; Ge -2.83 -1.92 0.44"}, "cell 3": {"from_its_crystal_eV": -1.75, "film's_bonds_changed": {"broken": {"Se–Se": 1}}, "neighbours_Å": "Se 2.39, Se 2.42, Se 2.44, Se 2.69, Se 2.71", "guest's_Bader_charge_e": 1.37, "cell's_moment_μB": 3.0, "guest's_Hirshfeld_moment_μB": 1.91, "atoms_within_3.6_Å_of_the_guest_xyz": "Se 2.11 1.13 -0.06; Se -0.84 -0.56 2.20; Se -1.22 -0.34 -2.08; Se 1.30 -2.34 -0.32; Se -1.36 2.35 -0.04; Ge -0.61 -2.54 -1.77; Ge -1.60 1.62 2.27"}}}, "+1": {"mean_from_its_crystal_eV": {"r²SCAN": -1.41, "r²SCAN+rVV10": -1.44, "PBEsol": -0.88}, "mean_from_the_free_atom_eV": {"r²SCAN": -6.06, "r²SCAN+rVV10": -6.35, "PBEsol": -6.85, "HSE06": -5.44, "DD-PBE0": -5.62}, "r²SCAN_lowest_sites": {"cell 1": {"from_its_crystal_eV": -1.39, "charge_correction_in_that_eV": 0.18, "film's_bonds_changed": {"broken": {"Ge–Se": 2}, "made": {"Ge–Se": 1}}, "neighbours_Å": "Se 2.46, Se 2.52, Se 2.58, Se 2.63, Se 2.69, Se 2.74", "guest's_Bader_charge_e": 1.38, "cell's_moment_μB": 2.0, "guest's_Hirshfeld_moment_μB": 2.0, "lowest_empty_level": {"share_on_the_guest": 0.57}, "atoms_within_3.6_Å_of_the_guest_xyz": "Se 1.58 -1.68 -0.88; Se -1.51 1.72 1.04; Se -2.05 -0.67 -1.42; Se 0.75 1.86 -1.71; Se -0.56 -1.74 1.97; Se 2.14 0.91 1.44; Ge -0.77 0.50 -3.16; Ge 0.43 -3.29 0.39; Ge 1.39 -0.77 3.00; Ge -0.47 3.36 -0.29"}, "cell 2": {"from_its_crystal_eV": -0.88, "charge_correction_in_that_eV": 0.15, "film's_bonds_changed": {"broken": {"Ge–Se": 1}}, "neighbours_Å": "Se 2.33, Se 2.55, Se 2.58, Se 2.60, Se 2.71, Ge 3.27", "guest's_Bader_charge_e": 1.35, "cell's_moment_μB": 2.0, "guest's_Hirshfeld_moment_μB": 2.01, "highest_filled_level": {"share_on_the_guest": 0.4}, "lowest_empty_level": {"share_on_the_guest": 0.51}, "atoms_within_3.6_Å_of_the_guest_xyz": "Se 2.03 -0.34 -1.10; Se 0.40 -1.03 2.30; Se -1.46 -1.87 -0.99; Se -1.34 1.46 -1.69; Se 0.80 2.41 0.93; Ge -0.36 1.38 2.94; Se -2.53 1.31 1.74"}, "cell 3": {"from_its_crystal_eV": -1.95, "charge_correction_in_that_eV": 0.16, "film's_bonds_changed": {"broken": {"Se–Se": 1}}, "neighbours_Å": "Se 2.40, Se 2.42, Se 2.44, Se 2.69, Se 2.71", "guest's_Bader_charge_e": 1.37, "cell's_moment_μB": 2.0, "guest's_Hirshfeld_moment_μB": 1.91, "highest_filled_level": {"share_on_the_guest": 0.55}, "atoms_within_3.6_Å_of_the_guest_xyz": "Se 2.11 1.13 -0.06; Se -0.85 -0.56 2.20; Se -1.25 -0.36 -2.06; Se 1.30 -2.34 -0.31; Se -1.34 2.36 -0.03; Ge -0.63 -2.55 -1.74; Ge -1.58 1.63 2.27"}}}, "+2": {"mean_from_its_crystal_eV": {"r²SCAN": -0.39, "r²SCAN+rVV10": -0.43, "PBEsol": -0.09}, "mean_from_the_free_atom_eV": {"r²SCAN": -5.04, "r²SCAN+rVV10": -5.34, "PBEsol": -6.07, "HSE06": -4.44, "DD-PBE0": -4.63}, "r²SCAN_lowest_sites": {"cell 1": {"from_its_crystal_eV": -0.31, "charge_correction_in_that_eV": 0.63, "film's_bonds_changed": {"broken": {"Ge–Se": 2}, "made": {"Ge–Se": 1}}, "neighbours_Å": "Se 2.43, Se 2.56, Se 2.59, Se 2.64, Se 2.67, Se 2.71", "guest's_Bader_charge_e": 1.38, "cell's_moment_μB": 1.0, "guest's_Hirshfeld_moment_μB": 1.97, "atoms_within_3.6_Å_of_the_guest_xyz": "Se 1.53 -1.66 -0.91; Se -2.09 -0.52 -1.39; Se -1.56 1.74 1.12; Se 0.71 1.90 -1.69; Se -0.58 -1.71 1.96; Se 2.09 0.94 1.43; Ge 0.40 -3.28 0.38; Ge -0.82 0.60 -3.18; Ge 1.38 -0.76 3.00; Ge -0.51 3.38 -0.27"}, "cell 2": {"from_its_crystal_eV": -0.02, "charge_correction_in_that_eV": 0.62, "film's_bonds_changed": {"broken": {"Ge–Se": 1}, "made": {"Ge–Se": 1}}, "neighbours_Å": "Se 2.57, Ge 2.57, Se 2.58, Se 2.59, Se 2.61, Se 2.69", "guest's_Bader_charge_e": 1.19, "cell's_moment_μB": 3.0, "guest's_Hirshfeld_moment_μB": 2.48, "highest_filled_level": {"share_on_the_guest": 0.6}, "atoms_within_3.6_Å_of_the_guest_xyz": "Se -1.26 -1.76 -1.39; Ge 1.38 1.91 1.02; Se 0.88 -1.06 2.19; Se 2.24 -0.68 -1.11; Se -0.88 1.67 -1.81; Se -2.31 0.23 1.36; Ge 2.20 -2.25 0.72; Ge -2.87 1.74 -0.44; Ge -2.87 -1.94 0.47"}, "cell 3": {"from_its_crystal_eV": -0.85, "charge_correction_in_that_eV": 0.62, "film's_bonds_changed": {"broken": {"Ge–Se": 1, "Se–Se": 1}, "made": {"Ge–Se": 1}}, "neighbours_Å": "Se 2.38, Se 2.40, Se 2.45, Se 2.66, Se 2.71, Se 2.91", "guest's_Bader_charge_e": 1.45, "cell's_moment_μB": 1.0, "guest's_Hirshfeld_moment_μB": 1.39, "lowest_empty_level": {"share_on_the_guest": 0.56}, "atoms_within_3.6_Å_of_the_guest_xyz": "Se 0.92 1.89 -1.13; Se -2.08 -0.24 -1.17; Se -1.40 0.89 1.81; Se 1.19 -1.63 -1.74; Se 1.77 0.32 2.02; Se -0.58 -2.51 1.35; Ge 2.82 1.60 0.26; Ge -1.08 -1.81 -2.59"}}}, "+3": {"mean_from_its_crystal_eV": {"r²SCAN": 0.95, "r²SCAN+rVV10": 0.9, "PBEsol": 1.18}, "mean_from_the_free_atom_eV": {"r²SCAN": -3.7, "r²SCAN+rVV10": -4.01, "PBEsol": -4.8, "HSE06": -3.2, "DD-PBE0": -3.38}, "r²SCAN_lowest_sites": {"cell 1": {"from_its_crystal_eV": 0.98, "charge_correction_in_that_eV": 1.33, "film's_bonds_changed": {"broken": {"Ge–Se": 1}, "made": {"Ge–Se": 1}}, "neighbours_Å": "Se 2.44, Se 2.61, Se 2.64, Ge 2.65, Se 2.69, Se 2.73", "guest's_Bader_charge_e": 1.33, "cell's_moment_μB": 2.0, "guest's_Hirshfeld_moment_μB": 2.05, "lowest_empty_level": {"share_on_the_guest": 0.49}, "atoms_within_3.6_Å_of_the_guest_xyz": "Se 0.74 0.09 2.33; Se 2.24 -1.30 -0.35; Se -0.87 -2.25 -1.08; Ge 0.28 1.02 -2.43; Se -2.61 0.66 0.10; Se -0.12 2.72 0.14; Ge 0.10 2.31 2.49"}, "cell 2": {"from_its_crystal_eV": 1.12, "charge_correction_in_that_eV": 1.42, "film's_bonds_changed": {"broken": {"Ge–Se": 1}, "made": {"Ge–Se": 1}}, "neighbours_Å": "Se 2.42, Se 2.54, Se 2.58, Se 2.61, Ge 2.62, Se 2.67", "guest's_Bader_charge_e": 1.34, "cell's_moment_μB": 2.0, "guest's_Hirshfeld_moment_μB": 1.95, "lowest_empty_level": {"share_on_the_guest": 0.56}, "atoms_within_3.6_Å_of_the_guest_xyz": "Se 0.84 -1.01 2.03; Se -1.28 -1.65 -1.43; Se 2.21 -0.60 -1.19; Se -0.81 1.76 -1.76; Ge 1.41 2.01 0.90; Se -2.30 0.31 1.33; Ge 2.28 -2.19 0.59; Ge -2.87 1.83 -0.47; Ge -2.92 -1.85 0.44"}, "cell 3": {"from_its_crystal_eV": 0.74, "charge_correction_in_that_eV": 1.48, "film's_bonds_changed": "none", "neighbours_Å": "Se 2.37, Se 2.52, Se 2.53, Se 2.56, Se 2.68", "guest's_Bader_charge_e": 1.36, "cell's_moment_μB": 2.0, "guest's_Hirshfeld_moment_μB": 1.96, "lowest_empty_level": {"share_on_the_guest": 0.52}, "atoms_within_3.6_Å_of_the_guest_xyz": "Se 0.89 1.87 -1.15; Se -2.31 0.26 0.96; Se 0.92 -1.96 -1.30; Se 1.31 0.40 2.16; Se -2.27 -0.02 -1.43; Ge 2.60 1.63 0.45; Ge -1.31 -2.18 -2.13"}}}, "+4": {"mean_from_its_crystal_eV": {"r²SCAN": 2.44, "r²SCAN+rVV10": 2.39, "PBEsol": 2.22}, "mean_from_the_free_atom_eV": {"r²SCAN": -2.21, "r²SCAN+rVV10": -2.52, "PBEsol": -3.75, "HSE06": -1.55, "DD-PBE0": -1.85}, "r²SCAN_lowest_sites": {"cell 1": {"from_its_crystal_eV": 1.76, "charge_correction_in_that_eV": 1.57, "film's_bonds_changed": {"broken": {"Ge–Se": 5, "Se–Se": 1}, "made": {"Ge–Se": 5, "Se–Se": 1}}, "neighbours_Å": "Se 2.18, Se 2.52, Se 2.54, Se 2.57, Se 2.59", "guest's_Bader_charge_e": 1.39, "cell's_moment_μB": 1.0, "guest's_Hirshfeld_moment_μB": 1.36, "atoms_within_3.6_Å_of_the_guest_xyz": "Se -1.03 -1.54 1.15; Se 0.61 -0.62 -2.37; Se 0.16 1.96 1.61; Se 2.43 -0.65 0.51; Se -1.85 1.33 -1.23; Ge 2.47 1.67 1.16; Ge -1.68 -0.47 -2.84"}, "cell 2": {"from_its_crystal_eV": 3.05, "charge_correction_in_that_eV": 2.51, "film's_bonds_changed": {"broken": {"Ge–Se": 1}, "made": {"Ge–Se": 1}}, "neighbours_Å": "Se 2.41, Se 2.55, Se 2.58, Ge 2.61, Se 2.62, Se 2.71", "guest's_Bader_charge_e": 1.34, "cell's_moment_μB": 1.0, "guest's_Hirshfeld_moment_μB": 1.96, "atoms_within_3.6_Å_of_the_guest_xyz": "Se 0.83 -1.04 2.01; Se -1.30 -1.65 -1.45; Se 2.20 -0.60 -1.21; Ge 1.40 2.02 0.88; Se -0.84 1.76 -1.75; Se -2.32 0.30 1.37; Ge 2.25 -2.23 0.55; Ge -2.83 1.85 -0.40; Ge -2.85 -1.86 0.45"}, "cell 3": {"from_its_crystal_eV": 2.5, "charge_correction_in_that_eV": 2.36, "film's_bonds_changed": {"broken": {"Ge–Se": 1}, "made": {"Ge–Se": 1, "Se–Se": 1}}, "neighbours_Å": "Se 2.32, Se 2.44, Se 2.51, Se 2.55, Se 2.81, Se 2.81", "guest's_Bader_charge_e": 1.43, "cell's_moment_μB": 1.0, "guest's_Hirshfeld_moment_μB": 1.38, "lowest_empty_level": {"share_on_the_guest": 0.45}, "atoms_within_3.6_Å_of_the_guest_xyz": "Se 0.17 1.90 -1.32; Se 2.23 -0.96 -0.21; Se 0.51 0.88 2.30; Se -0.24 -1.54 -2.02; Se -1.13 -2.13 1.44; Se -2.76 0.39 0.35; Ge 0.86 2.85 0.79; Ge 2.54 -0.50 2.05; Ge -0.75 -3.39 -0.54"}}}, "+5": {"mean_from_its_crystal_eV": {"r²SCAN": 4.77, "r²SCAN+rVV10": 4.71, "PBEsol": 4.07}, "mean_from_the_free_atom_eV": {"r²SCAN": 0.12, "r²SCAN+rVV10": -0.2, "PBEsol": -1.91, "HSE06": 0.98, "DD-PBE0": 0.56}, "r²SCAN_lowest_sites": {"cell 1": {"from_its_crystal_eV": 3.76, "charge_correction_in_that_eV": 2.74, "film's_bonds_changed": {"broken": {"Ge–Se": 5, "Se–Se": 1}, "made": {"Ge–Se": 5, "Se–Se": 1}}, "neighbours_Å": "Se 2.14, Se 2.44, Se 2.48, Se 2.55, Se 2.57", "guest's_Bader_charge_e": 1.44, "cell's_moment_μB": 0, "lowest_empty_level": {"share_on_the_guest": 0.69}, "atoms_within_3.6_Å_of_the_guest_xyz": "Se -1.13 -1.47 1.06; Se 0.16 1.83 1.60; Se 0.64 -0.69 -2.30; Se 2.40 -0.73 0.45; Se -1.81 1.30 -1.27; Ge 2.48 1.63 1.01; Ge -1.65 -0.56 -2.84"}, "cell 2": {"from_its_crystal_eV": 5.65, "charge_correction_in_that_eV": 3.79, "film's_bonds_changed": {"broken": {"Ge–Se": 1}, "made": {"Ge–Se": 2}}, "neighbours_Å": "Se 2.38, Se 2.42, Se 2.42, Se 2.46, Se 2.50", "guest's_Bader_charge_e": 1.36, "cell's_moment_μB": 2.0, "guest's_Hirshfeld_moment_μB": 1.79, "lowest_empty_level": {"share_on_the_guest": 0.47}, "atoms_within_3.6_Å_of_the_guest_xyz": "Se 0.58 2.27 -0.40; Se -2.38 0.41 -0.03; Se -0.22 -2.33 0.63; Se 1.14 0.28 2.16; Se 1.11 -0.66 -2.14; Ge 2.07 1.61 -2.12"}, "cell 3": {"from_its_crystal_eV": 4.88, "charge_correction_in_that_eV": 3.56, "film's_bonds_changed": {"broken": {"Ge–Se": 1}, "made": {"Ge–Se": 1, "Se–Se": 1}}, "neighbours_Å": "Se 2.29, Se 2.31, Se 2.43, Se 2.56, Se 2.72, Se 3.08", "guest's_Bader_charge_e": 1.44, "cell's_moment_μB": 0.0, "guest's_Hirshfeld_moment_μB": 0.95, "atoms_within_3.6_Å_of_the_guest_xyz": "Se -0.04 1.86 -1.33; Se 2.14 -0.80 -0.32; Se 0.29 0.92 2.23; Se -0.48 -1.48 -2.03; Se -1.22 -2.02 1.35; Se -3.04 0.42 0.33; Ge 0.59 2.97 0.76; Ge 2.36 -0.45 2.04; Ge -0.98 -3.38 -0.59"}}}}, "doubts": ["Some of these results are doubtful; see the notes after them."], "notes_on_the_results": {"doubts": ["No lower charge than the stablest was tried.", "At charge 0 in cell 1, the guest binds to or undoes a flaw of the cell's own (Ge with 2 bonds), which may hold some of the charge, and may be rarer in a real film.", "At charge 0 in cell 2, the guest binds to or undoes a flaw of the cell's own (Ge with 2 bonds), which may hold some of the charge, and may be rarer in a real film.", "At charge 0 in cell 3, in r²SCAN, r²SCAN+rVV10 and PBEsol, an electron lies in the film, away from the guest.", "At charge 0 in cell 3, in HSE06 and DD-PBE0, much of the spin lies in the film, away from the guest.", "At charge 0 in cell 3, the guest binds to or undoes a flaw of the cell's own (Se with 1 bonds), which may hold some of the charge, and may be rarer in a real film.", "At charge +1 in cell 1, the guest binds to or undoes a flaw of the cell's own (Ge with 2 bonds), which may hold some of the charge, and may be rarer in a real film.", "At charge +1 in cell 2, the guest binds to or undoes a flaw of the cell's own (Ge with 3 bonds), which may hold some of the charge, and may be rarer in a real film.", "At charge +1 in cell 3, the guest binds to or undoes a flaw of the cell's own (Se with 1 bonds), which may hold some of the charge, and may be rarer in a real film.", "At charge +2 in cell 1, in r²SCAN, r²SCAN+rVV10, HSE06 and DD-PBE0, a hole lies in the film, or in a new bond between its anions.", "At charge +2 in cell 1, the guest binds to or undoes a flaw of the cell's own (Ge with 2 bonds), which may hold some of the charge, and may be rarer in a real film.", "At charge +2 in cell 2, the guest binds to or undoes a flaw of the cell's own (Ge with 2 bonds), which may hold some of the charge, and may be rarer in a real film.", "At charge +2 in cell 3, the guest binds to or undoes a flaw of the cell's own (Se with 1 bonds, Se with 3 bonds), which may hold some of the charge, and may be rarer in a real film.", "At charge +3 in cell 1, the guest binds to or undoes a flaw of the cell's own (Ge with 2 bonds, Se with 3 bonds), which may hold some of the charge, and may be rarer in a real film.", "At charge +3 in cell 1, the film ends 0.15 eV lower in r²SCAN once the guest is taken out again, and that gain isn't counted.", "At charge +3 in cell 2, the guest binds to or undoes a flaw of the cell's own (Ge with 2 bonds), which may hold some of the charge, and may be rarer in a real film.", "At charge +3 in cell 3, the guest binds to or undoes a flaw of the cell's own (Se with 1 bonds), which may hold some of the charge, and may be rarer in a real film.", "At charge +4 in cell 1, the guest binds to or undoes a flaw of the cell's own (Ge with 2 bonds, Se with 3 bonds), which may hold some of the charge, and may be rarer in a real film.", "At charge +4 in cell 2, in r²SCAN, r²SCAN+rVV10, PBEsol, HSE06 and DD-PBE0, a hole lies in the film, or in a new bond between its anions.", "At charge +4 in cell 2, the state in r²SCAN+rVV10 has a moment of about 3 μB, but the structure was found with 1.", "At charge +4 in cell 2, the guest binds to or undoes a flaw of the cell's own (Ge with 2 bonds), which may hold some of the charge, and may be rarer in a real film.", "At charge +4 in cell 3, the guest binds to or undoes a flaw of the cell's own (Se with 1 bonds), which may hold some of the charge, and may be rarer in a real film.", "At charge +4, the cells' sites rank quite differently in PBEsol than in r²SCAN, so the mean there is probably too high, and its levels unsure.", "At charge +5 in cell 1, the state in HSE06 has opposite spins on different atoms, but the structure was found without spin.", "At charge +5 in cell 1, the guest binds to or undoes a flaw of the cell's own (Ge with 2 bonds, Se with 3 bonds), which may hold some of the charge, and may be rarer in a real film.", "At charge +5 in cell 2, the state in r²SCAN, r²SCAN+rVV10, PBEsol, HSE06 and DD-PBE0 has a moment of about 2 μB, but the structure was found with 0.", "At charge +5 in cell 2, the guest binds to or undoes a flaw of the cell's own (Ge with 3 bonds), which may hold some of the charge, and may be rarer in a real film.", "At charge +5 in cell 3, in HSE06, a hole lies in the film, or in a new bond between its anions.", "At charge +5 in cell 3, in DD-PBE0, much of the spin lies in the film, away from the guest.", "At charge +5 in cell 3, the state in r²SCAN, r²SCAN+rVV10, HSE06 and DD-PBE0 has opposite spins on different atoms, but the structure was found without spin.", "At charge +5 in cell 3, the program questions the state or energy in HSE06 and DD-PBE0 (changed_orbitals).", "At charge +5 in cell 3, the program questions the state or energy in DD-PBE0 (gap_may_close).", "At charge +5 in cell 3, the guest binds to or undoes a flaw of the cell's own (Se with 1 bonds), which may hold some of the charge, and may be rarer in a real film.", "At charge +5, the cells' sites rank quite differently in PBEsol than in r²SCAN, so the mean there is probably too high, and its levels unsure."]}, "run_times": ["the guest's starting places, by geometry alone, 3 runs: 8 to 9 s each on 4 vCPUs (AMD EPYC 9755).", "relaxations with a learned potential, and not DFT, 36 runs (103 atoms): 3 to 24 s each on one shared H100.", "relaxations at each charge, in r²SCAN at the searches' cutoff, in our DFT code, 3 runs (103 atoms): 349 to 502 s each on one H100.", "relaxations at each charge, in r²SCAN at the searches' cutoff, in our DFT code, 7 runs (103 atoms): 282 to 4,375 s each on 4 vCPUs (AMD EPYC 9755).", "single points in r²SCAN, then r²SCAN+rVV10, then PBEsol, with the search for lower states, in our DFT code, 21 runs (102 to 103 atoms): 239 to 1,592 s each on 8 vCPUs (AMD EPYC, AMD EPYC 9755).", "single points in HSE06, then DD-PBE0, with the search for lower states, in our DFT code, 3 runs (102 atoms): 45 to 49 s each on one H200.", "relaxations of the film with the guest taken out, in r²SCAN at the searches' cutoff, in our DFT code, 3 runs (102 atoms): 1,569 to 3,397 s each on 4 vCPUs (AMD EPYC 9755).", "single points in r²SCAN, with the search for lower states, in our DFT code, 3 runs (102 atoms): 226 to 1,219 s each on 8 vCPUs (AMD EPYC 9755).", "single points in HSE06, then DD-PBE0, with the search for lower states, in our DFT code, 18 runs (103 atoms): 47 to 118 s each on one H100.", "the free atom in r²SCAN, in our DFT code (1 atoms): 92 s on 8 vCPUs (AMD EPYC).", "the free atom in r²SCAN+rVV10, in our DFT code (1 atoms): 97 s on 8 vCPUs (AMD EPYC).", "the free atom in PBEsol, in our DFT code (1 atoms): 85 s on 8 vCPUs (AMD EPYC).", "the free atom in HSE06, in our DFT code (1 atoms): 114 s on 8 vCPUs (AMD EPYC).", "the free atom in DD-PBE0, in our DFT code (1 atoms): 163 s on 8 vCPUs (AMD EPYC 9755).", "the guest's own crystal, relaxed in r²SCAN, in our DFT code (1 atoms): 15 s on 8 vCPUs (AMD EPYC).", "the guest's own crystal, relaxed in r²SCAN+rVV10, in our DFT code (1 atoms): 14 s on 8 vCPUs (AMD EPYC).", "the guest's own crystal, relaxed in PBEsol, in our DFT code (1 atoms): 9 s on 8 vCPUs (AMD EPYC)."]}